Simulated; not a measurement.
{"formula": "Sr3La3ScTe8", "space_group": "R-3m", "property": "optical response and colour of a metal", "method": {"name": "r²SCAN+rVV10", "program": "dft", "known_error": "In our tests on 21 metals, its reflectance near 633 nm missed the measured one by 4 percentage points in the median, but by 19 to 28 in copper, TiN and AuAl₂, and in an earlier test by 38 in VN."}, "notes": ["The spectrum is that of independent particles, without local fields or spin–orbit coupling. The free electrons' damping isn't calculated, but taken as 0.1 eV. The transitions between bands are smeared by 0.1 eV, and their lifetimes, which would smooth peaks and dips, are left out.", "A reflectance is a flat surface's at normal incidence, and the colour is that of its mirror reflection in daylight. They and ε are means over polarisations. The film is free-standing and has that mean ε, and the sunlight is AM1.5G. The sphere is far smaller than the wavelength, and a value for a range is a mean over photon energy. The dip is the lowest clear local minimum from 390 to 750 nm, and its place is only rough.", "r²SCAN+rVV10 misplaces the f levels of La, so the transitions from or to them are unreliable.", "The lowest plasmon is taken as the first energy at which ε₁ rises through zero with an ε₂ under 2, or under 5 if that zero is sharp. The strongest peak of energy loss can lie far higher."], "structure": {"cell": {"a": 9.082, "c": 22.951}, "sites": [["Sr", "9d", 0.5, 0, 0.5], ["La", "9e", 0.5, 0, 0], ["Sc", "3a", 0, 0, 0], ["Te", "6c", 0, 0, 0.2509], ["Te", "18h", 0.157, 0.843, 0.0765]], "relaxed_in": "r²SCAN+rVV10", "starting_structure": "a calculated one from the Alexandria database"}, "values": {"unscreened_plasma_energy_of_free_electrons_eV": 2.5, "least_unscreened_plasma_energy_over_polarisations_eV": 2.39, "polarisation_of_plasmon_and_onset": "none, as they are those of the mean ε", "lowest_plasmon_eV": 1.02, "interband_onset_eV": null, "width_of_clear_window_above_plasmon_eV": 0.37, "reflectance_percent": {"450 nm": 31, "550 nm": 22, "633 nm": 17, "650 nm": 16}, "permittivity_at_633_nm": {"ε1": 5.6, "ε2": 0.68}, "dip_in_reflectance": {"wavelength_nm": 400, "reflectance_percent": 24}, "interband_ε2": {"0.5 eV": 4.4, "0.75 eV": 1.5, "1 eV": 0.74, "1.25 eV": 0.61, "1.5 eV": 1.5, "2 eV": 0.54, "3 eV": 4.8, "5 eV": 6.8}, "colour_CIELAB": {"L*": 54, "a*": -3, "b*": -13, "C*": 13}, "sunlight_absorbed_by_an_opaque_piece_percent": 75, "daylight_through_a_10_nm_film_percent": 81, "width_of_hyperbolic_range_eV": 0.0, "absorption_of_a_small_sphere_in_water_um2_per_um3": {"400 to 700 nm": 5.5, "700 to 1350 nm": 5.5}, "mean_interband_ε2_from_800_to_2500_nm": 1.3}, "ground_state": {"method": "r²SCAN+rVV10", "program": "dft", "energy_above_hull_meV_per_atom": 57, "magnetic_order": "none"}, "notes_on_the_results": {"notes": ["The free electrons' plasma energy is 2.50 eV (2.6 across c and 2.4 along c). With the transitions between bands, the lowest plasmon lies at 1.02 eV, where the mean ε₁ rises through zero and ε₂, with the free electrons' part, is 1.3. By axis, the lowest plasmons are: 1.02 eV across c and 1.01 eV along c.", "Up to 8 eV, the mean ε₂ of the transitions between bands has local peaks of 1.7 at 1.6 eV, 6.5 at 2.8 eV, 8.3 at 4.6 eV and 9.0 at 5.6 eV. It is already over 1 at 0.3 eV, the lowest energy that is looked at, so no onset is given. But it falls under 1 higher up. Counting only energies below 5 eV, it stays there longest from 1.82 eV, and that stretch ends at 2.45 eV. It stays under 1 from the plasmon up to 1.39 eV, which is a clear window of 0.37 eV.", "At 633 nm, depending on the polarisation, it reflects 16% across c and 19% along c, a contrast of 3 points.", "Between 0.5 and 5 eV, a small sphere of it in water absorbs with its most prominent peak at 0.87 eV, where its cross-section for each volume is 40 μm² per μm³ and ε is −3.1 + 1.8i for the polarisation that absorbs most. The sphere's plasmon needs ε₁ near −3.5 and a small ε₂.", "From 6.01 eV to 6.29 eV, ε₁ is negative for one polarisation and positive for another. But to count as hyperbolic it has to be larger in size than ε₂ in both, and no such range is 0.05 eV wide. Within that stretch it comes nearest at 6.12 eV, where ε is −0.82 + 7.8i across c and 0.86 + 8.1i along c.", "The remaining notes are on the crystal's structure and ground state.", "The ground state's Fermi level lies about 0.7 eV above a gap of about 1.3 eV, with 2 electrons between them for every 15 atoms."]}, "run_times": {"this_property": ["r²SCAN+rVV10 single point with independent-particle optics (15 atoms, 5×5×5 k-mesh, 303 bands, k·p interpolation between the k-points): 53 s on 16 vCPUs (AMD EPYC)."]}}